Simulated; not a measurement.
{"subject": "AlN with Se on 2.78% of the N sites (1.3×10²¹ cm⁻³)", "series": ["Dopants on 2.78% of the N sites of AlN (1.3×10²¹ cm⁻³)", "Se on N in AlN"], "host": {"name": "AlN", "space_group": "P6_3mc", "conventional_vectors_ang": {"a": [3.107, 0.0, 0.0], "b": [-1.554, 2.691, 0.0], "c": [0.0, 0.0, 4.979]}, "about": "Its lattice was relaxed beforehand in our DFT code, with r²SCAN.", "conduction_edge_at": "Γ", "valence_edge_at": "Γ"}, "cell": {"about": "One neutral dopant in a periodic cell with the undoped lattice, so the dopants form an ordered array, all of them substitutional, with no pairs, clusters or compensating defects. It doesn't show whether so much can be dissolved, or how much of it would be active in a real sample. In particular, one neutral dopant can't form a negative DX centre by taking another's electron.", "formula": "Al36N35Se", "nearest_dopants_apart_ang": 9.3, "vectors_ang": [[4.661, -8.072, 0.0], [-9.321, 0.0, 0.0], [0.0, 0.0, -9.958]]}, "structure": {"method": "r²SCAN in VASP 6.6.1 (our patched build), on a k-mesh of 3×3×3, through Γ, with our own optimiser. PBEsol first relaxed 6 starts with no symmetry in a cell of 72 atoms: the dopant on its site, with its neighbours moved out or in, with a bond broken in either of two ways, and shaken. r²SCAN then relaxed the lowest few there, each with the symmetry that it nearly had, and the best once more with no symmetry and a bond stretched. A form with less symmetry is taken only if it's lower by about 0.03 eV. In r²SCAN, a dopant whose valence differs from the replaced atom's began with a moment, and unless one is given lost it, or was lower without it. A hybrid's own relaxation, which wasn't run, might trap a carrier that this leaves free.", "site": "N site, beside 4 Al", "point_group": "m", "keeps_the_site's_symmetry": false, "dopant's_move_ang": 0.09, "bonds_ang": ["Al 2.266", "Al 2.266", "Al 2.325", "Al 2.339"], "moment_bohr_magnetons": 1.0, "the_replaced_atom's_bonds_ang": ["Al 1.888", "Al 1.888", "Al 1.888", "Al 1.900"], "atoms_near_the_dopant_ang": ["Se 0.000 0.000 0.000", "Al 1.895 -0.992 0.747", "Al 0.088 2.137 0.747", "Al 0.073 0.042 -2.324", "Al -1.902 -1.098 0.803", "N -3.075 0.105 -0.031", "N -1.447 -2.716 -0.031", "N -1.518 -0.877 -2.562", "Al 0.080 0.046 3.124", "N 1.648 -2.677 0.028", "N -1.494 2.766 0.028", "N -1.488 -0.859 2.645", "N 1.674 -0.875 -2.530", "N 0.079 1.887 -2.530", "N 1.660 -0.868 2.596", "N 0.079 1.871 2.596", "N 3.253 0.029 0.051", "N 1.652 2.803 0.051", "Al -3.031 0.049 -1.898", "Al -1.473 -2.650 -1.898", "Al -3.034 1.840 0.610", "Al 0.076 -3.548 0.610", "Al 1.633 -2.648 -1.880", "Al -1.476 2.738 -1.880", "Al 1.627 2.752 -1.854", "Al 3.197 0.033 -1.854", "Al 3.190 1.842 0.621"], "other_forms": [{"energy_over_it_eV": 0.52, "site": "N site, beside 4 Al", "point_group": "3m", "keeps_the_site's_symmetry": true, "dopant's_move_ang": 0.03, "bonds_ang": ["Al 2.290", "Al 2.290", "Al 2.290", "Al 2.327"], "moment_bohr_magnetons": 0.94}]}, "lattice_strain": {"method": "r²SCAN in VASP 6.6.1 (our patched build): the doped cell's stress, less the undoped cell's and corrected for the plane waves' cutoff and the forces left on its atoms, over the host's stiffness. This is the strain that would free the cell, to first order, averaged over the dopant's orientations. It includes the free carriers' own effect. The bands below are at the undoped lattice, and the gap's further change is the undoped host's under this strain, in r²SCAN.", "known_error": "Against measured lattices, for 17 dopants in Si, Ge, diamond, GaAs, GaSb and two oxides, the median error in the strain over the dopants' density was 0.25 Å³, or 9%, with every sign right, which passed our check. In those oxides, Nb's in SrTiO₃ was 1% too large, and Sn's in In₂O₃ 37% too small. It has no layered host.", "mean_linear_strain_percent": 0.812, "by_axis_percent": {"across c": 0.709, "along c": 1.017}, "linear_strain_over_the_dopants'_density_ang3": 6.08, "gap's_further_change_eV": -0.207}, "bands": {"method": "Each method is a self-consistent run in VASP 6.6.1 (our patched build) on the structure above, with a Gaussian smearing of 0.08 eV and no spin–orbit coupling. Our own script unfolds its orbitals by projecting them on the host's Bloch states. A doped cell's band edge is where most of the weight of the host's edge state has gone, so the dopant's own states may lie in the gap beyond it. Where the dopant splits degenerate states, an edge or valley is the mean of those that fold onto one k-point of the cell. Changes are from the same cell with no dopant, and an edge's own shift is against the mean potential at the cores of the host's atoms beyond the dopant's neighbours. A share on an atom is that of the weight within all the atoms' spheres. Carriers count as free where over half of their orbital (or 35%, if that gives a whole number of them) lies on the host's few states nearest the edge, or nearly all on its nearest dozen, and the edge itself holds some. Two filled orbitals that share one such state evenly count as one. The plane waves reach 430 eV, with the PAW files Al_GW, N_GW and Se_GW. The array folds host states near the conduction edge onto each other, and the dopant's self-consistent potential mixes them. The scattering potential is the root-mean-square matrix element between those that first become nearly level, about 0.80 eV from the edge and 0.63 Å⁻¹ apart, times the cell's volume. Where a second band is nearly level at the same wavevector, the mean includes the element with it too, which may be zero by symmetry. In the Born approximation the rate of scattering between them goes as its square. It isn't a mobility, and says nothing of scattering between other states. It's left out where the dopant mixes them strongly with further levels. Levels are from the doped cell's valence edge, and their ranges are over the k-points that were run. The dopant's own are the states with over a quarter of their weight on it, within the energies that were looked at. For these levels, an edge that isn't well defined is taken as the undoped cell's, aligned by the potential at the cores, or, in a cell with no free carriers or partly filled band, as its lowest empty level, if that is higher.", "known_error": "Which of a dopant's carriers are bound, and its own levels, weren't checked against measurements, and one dopant in a cell can't be a mixture of charge states. Mo on 6.25% of In₂O₃'s In sites has no free electrons here in HSE06, though measured Mo-doped films have 2 to 5×10²⁰ cm⁻³. In our tests on F in ZnO and Al in Si, a cutoff of 620 eV with finer grids moved the meta-GGAs' change of gap, Fermi level and mass by at most 1%. For Al in 54 atoms of Si, a finer k-mesh moved HSE06's by 3%, 1% and under 1%. The array's shape matters. For 147 dopants in two shapes of cell, scaled to one concentration, r²SCAN's change of gap differed by a median of 0.012 eV (28% of it), and for one in ten by over 0.04 eV, or more than its own size.", "HSE06, a screened hybrid": {"k_mesh": "2×2×2, shifted off Γ", "spin": "It was started with a moment, and the array's moments are all parallel. An edge's level is the two spins' mean.", "outcome": "It gives no free carriers.", "moment_bohr_magnetons": {"cell": 1.0, "in_the_dopant's_sphere": 0.0, "in_its_neighbours'": 0.12}, "undoped_gap_eV": 5.582, "gap_change_eV": -0.055, "conduction_edge": {"shift_eV": -0.004, "weight_kept_percent": 74, "on_the_dopant_percent": 1.0, "split_in_the_majority_spin_between": [{"shift_eV": -1.616, "weight_percent": 14}, {"shift_eV": 0.059, "weight_percent": 74}], "minority_spin_over_majority_eV": -0.128}, "valence_edge": {"shift_eV": 0.05, "weight_kept_percent": 86, "on_the_dopant_percent": 10.0, "split_in_the_majority_spin_between": [{"shift_eV": -0.547, "weight_percent": 11}, {"shift_eV": 0.045, "weight_percent": 85}], "minority_spin_over_majority_eV": 0.013}, "gap_between_the_cell's_filled_and_empty_bands_at_the_k_points_run_eV": 1.335, "conduction_band_at_the_level_that_one_electron_for_each_dopant_would_reach": {"slope_over_the_undoped_band's": 0.93, "at_each_pair_of_k_points": [0.93, 0.95, 0.92, 0.92], "with_only_the_seven_nearest_put_down_to_the_array": 0.88, "with_the_array's_own_slowing": 0.68, "weight_kept_percent": 77, "on_the_dopant_percent": 1.7, "mostly_in_its_shell": "d", "on_the_replaced_atom_when_undoped_percent": 0.9}, "scattering_potential_for_electrons_eV_ang3": 40.0, "impurity_bands_in_the_gap": [{"spin": "majority", "range_at_its_few_k_points_eV": [-0.16, 0.2], "on_the_dopant_percent": 26, "on_its_neighbours_percent": 6, "can_hold_electrons": 1}, {"spin": "minority", "range_at_its_few_k_points_eV": [-0.16, 0.23], "on_the_dopant_percent": 26, "on_its_neighbours_percent": 6, "can_hold_electrons": 1}, {"spin": "majority", "mean_eV": 4.07, "range_eV": [3.92, 4.13], "filled_percent": 100, "on_the_dopant_percent": 0, "on_its_neighbours_percent": 22, "can_hold_electrons": 1}], "dopant's_own_levels": [{"shell": "p", "lies": "in the gap", "spin": "majority", "mean_eV": 0.09, "range_eV": [0.01, 0.19], "filled_percent": 100, "on_the_dopant_percent": 27}], "energies_looked_at_eV": [-1.0, 7.9], "notes": ["The cell's own gap is narrower than that between these edges, since other states lie between them.", "Its k-mesh is too coarse to give a wide band's mean level or filling, and may part one such band into several entries."]}, "r²SCAN, a meta-GGA": {"k_mesh": "3×3×3, through Γ", "spin": "It was started with a moment, and the array's moments are all parallel. An edge's level is the two spins' mean.", "outcome": "It gives no free carriers.", "moment_bohr_magnetons": {"cell": 1.0, "in_the_dopant's_sphere": 0.0, "in_its_neighbours'": 0.12}, "undoped_gap_eV": 4.882, "conduction_edge": {"note": "It isn't well defined, since the dopant spreads its weight over levels that lie well apart.", "split_in_the_majority_spin_between": [{"shift_eV": -1.207, "weight_percent": 17}, {"shift_eV": 0.079, "weight_percent": 72}]}, "valence_edge": {"shift_eV": 0.035, "weight_kept_percent": 88, "on_the_dopant_percent": 8.5, "split_in_the_majority_spin_between": [{"shift_eV": -0.553, "weight_percent": 8}, {"shift_eV": 0.03, "weight_percent": 88}], "minority_spin_over_majority_eV": 0.012}, "gap_between_the_cell's_filled_and_empty_bands_at_the_k_points_run_eV": 0.912, "conduction_band_at_the_level_that_one_electron_for_each_dopant_would_reach": {"slope_over_the_undoped_band's": 0.93, "at_each_pair_of_k_points": [0.92, 0.94, 0.92, 0.93], "with_only_the_seven_nearest_put_down_to_the_array": 0.88, "with_the_array's_own_slowing": 0.69, "weight_kept_percent": 76, "on_the_dopant_percent": 1.6, "mostly_in_its_shell": "d", "on_the_replaced_atom_when_undoped_percent": 1.0}, "impurity_bands_in_the_gap": [{"spin": "majority", "mean_eV": 3.8, "range_eV": [3.64, 3.88], "filled_percent": 100, "on_the_dopant_percent": 0, "on_its_neighbours_percent": 22, "can_hold_electrons": 1}], "energies_looked_at_eV": [-1.0, 7.2]}, "TASK, a meta-GGA made for band gaps": {"k_mesh": "3×3×3, through Γ", "spin": "It was started with a moment, and the array's moments are all parallel. An edge's level is the two spins' mean.", "outcome": "It gives no free carriers.", "moment_bohr_magnetons": {"cell": 1.0, "in_the_dopant's_sphere": 0.0, "in_its_neighbours'": 0.14}, "undoped_gap_eV": 5.876, "gap_change_eV": -0.057, "conduction_edge": {"shift_eV": -0.023, "weight_kept_percent": 75, "on_the_dopant_percent": 0.9, "split_in_the_majority_spin_between": [{"shift_eV": -1.783, "weight_percent": 12}, {"shift_eV": 0.037, "weight_percent": 75}], "minority_spin_over_majority_eV": -0.12}, "valence_edge": {"shift_eV": 0.033, "weight_kept_percent": 89, "on_the_dopant_percent": 8.3, "split_in_the_majority_spin_between": [{"shift_eV": -0.568, "weight_percent": 8}, {"shift_eV": 0.028, "weight_percent": 89}], "minority_spin_over_majority_eV": 0.013}, "gap_between_the_cell's_filled_and_empty_bands_at_the_k_points_run_eV": 1.5, "conduction_band_at_the_level_that_one_electron_for_each_dopant_would_reach": {"slope_over_the_undoped_band's": 0.89, "at_each_pair_of_k_points": [0.89, 0.9, 0.88, 0.89], "with_only_the_seven_nearest_put_down_to_the_array": 0.84, "with_the_array's_own_slowing": 0.61, "weight_kept_percent": 69, "on_the_dopant_percent": 1.9, "mostly_in_its_shell": "d", "on_the_replaced_atom_when_undoped_percent": 1.0}, "scattering_potential_for_electrons_eV_ang3": 49.0, "impurity_bands_in_the_gap": [{"spin": "majority", "mean_eV": 4.19, "range_eV": [4.06, 4.26], "filled_percent": 100, "on_the_dopant_percent": 0, "on_its_neighbours_percent": 23, "can_hold_electrons": 1}], "energies_looked_at_eV": [-1.0, 8.3], "notes": ["The cell's own gap is narrower than that between these edges, since other states lie between them."]}, "LAK, a meta-GGA made for gaps and bonding": {"k_mesh": "3×3×3, through Γ", "spin": "It was started with a moment, and the array's moments are all parallel. An edge's level is the two spins' mean.", "outcome": "It gives no free carriers.", "moment_bohr_magnetons": {"cell": 1.0, "in_the_dopant's_sphere": 0.0, "in_its_neighbours'": 0.13}, "undoped_gap_eV": 5.365, "gap_change_eV": -0.043, "conduction_edge": {"shift_eV": -0.011, "weight_kept_percent": 74, "on_the_dopant_percent": 0.9, "split_in_the_majority_spin_between": [{"shift_eV": -1.583, "weight_percent": 14}, {"shift_eV": 0.05, "weight_percent": 74}], "minority_spin_over_majority_eV": -0.122}, "valence_edge": {"shift_eV": 0.032, "weight_kept_percent": 89, "on_the_dopant_percent": 8.1, "split_in_the_majority_spin_between": [{"shift_eV": -0.554, "weight_percent": 8}, {"shift_eV": 0.027, "weight_percent": 89}], "minority_spin_over_majority_eV": 0.011}, "gap_between_the_cell's_filled_and_empty_bands_at_the_k_points_run_eV": 1.3, "conduction_band_at_the_level_that_one_electron_for_each_dopant_would_reach": {"slope_over_the_undoped_band's": 0.91, "at_each_pair_of_k_points": [0.9, 0.92, 0.9, 0.92], "with_only_the_seven_nearest_put_down_to_the_array": 0.86, "with_the_array's_own_slowing": 0.64, "weight_kept_percent": 72, "on_the_dopant_percent": 1.7, "mostly_in_its_shell": "d", "on_the_replaced_atom_when_undoped_percent": 0.9}, "scattering_potential_for_electrons_eV_ang3": 44.0, "impurity_bands_in_the_gap": [{"spin": "majority", "mean_eV": 3.89, "range_eV": [3.75, 3.96], "filled_percent": 100, "on_the_dopant_percent": 0, "on_its_neighbours_percent": 22, "can_hold_electrons": 1}], "energies_looked_at_eV": [-1.0, 7.6], "notes": ["The cell's own gap is narrower than that between these edges, since other states lie between them."]}, "agreement": "The methods agree on the number of free carriers. At the undoped lattice the gap narrows in HSE06, TASK and LAK."}, "run_times": ["PBEsol relaxation of a doped cell in VASP, 6 runs (72 atoms): 129 to 318 s each on 8 vCPUs (AMD EPYC, Intel Xeon).", "r²SCAN relaxation of a doped cell in VASP, 3 runs (72 atoms): 802 to 1,334 s each on 32 vCPUs (AMD EPYC, Intel Xeon).", "r²SCAN bands of the doped cell in VASP (72 atoms): 520 s on 32 vCPUs (AMD EPYC).", "r²SCAN bands of the undoped cell in VASP (72 atoms): 292 s on 32 vCPUs (Intel Xeon).", "TASK bands of the doped cell in VASP (72 atoms): 533 s on 32 vCPUs (AMD EPYC).", "TASK bands of the undoped cell in VASP (72 atoms): 368 s on 32 vCPUs (Intel Xeon).", "LAK bands of the doped cell in VASP (72 atoms): 791 s on 32 vCPUs (AMD EPYC).", "LAK bands of the undoped cell in VASP (72 atoms): 256 s on 32 vCPUs (AMD EPYC).", "HSE06 bands of the doped cell in VASP (72 atoms): 2,585 s on 32 vCPUs (Intel Xeon).", "HSE06 bands of the undoped cell in VASP (72 atoms): 1,860 s on 32 vCPUs (AMD EPYC).", "r²SCAN stress of the doped cell in VASP (72 atoms): 660 s on 16 vCPUs (AMD EPYC).", "r²SCAN stress of the undoped cell in VASP (72 atoms): 214 s on 16 vCPUs (AMD EPYC)."]}